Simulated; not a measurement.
{"formula": "Y8Ge3AsTe4", "space_group": "R-3m", "property": "electric field gradients and quadrupole couplings", "method": {"name": "r²SCAN+rVV10", "program": "dft", "known_error": "In our tests on 74 crystals, 83 quadrupole couplings of various elements lay typically 10% from the measured ones, and within 25% four times in five, though small ones can be far off."}, "notes": ["The gradients are for atoms at rest. Vzz is the tensor's principal value of largest size. A coupling is the size of eQVzz/h, for the isotope's tabulated quadrupole moment Q (Stone, IAEA, INDC(NDS)-0833, 2021). A site's number counts its element's sites in the structure's order.", "Spin–orbit coupling is left out, which can move the gradients at and beside Te. In our tests it moved some heavy elements' by next to nothing, and Bi's in Bi₂Se₃ by over half."], "caution": "Some of these results are doubtful; see the notes after them.", "values": {"sites": {"Y1": {"Vzz_1e21_V_per_m2": 0.54, "asymmetry": 0.0}, "Y2": {"Vzz_1e21_V_per_m2": 1.71, "asymmetry": 0.5}, "Ge": {"Vzz_1e21_V_per_m2": 0.98, "asymmetry": 0.34, "isotope": "73Ge", "quadrupole_coupling_size_MHz": 4.64, "highest_NQR_line_MHz": 0.766}, "As": {"Vzz_1e21_V_per_m2": 1.13, "asymmetry": 0.0, "Vzz_axis": "along c", "isotope": "75As", "quadrupole_coupling_size_MHz": 8.51, "highest_NQR_line_MHz": 4.26}, "Te1": {"Vzz_1e21_V_per_m2": 0.8, "asymmetry": 0.0}, "Te2": {"Vzz_1e21_V_per_m2": 2.05, "asymmetry": 0.88}}}, "structure": {"cell": {"a": 8.446, "c": 21.154}, "sites": [["Y", "6c", 0, 0, 0.24], ["Y", "18h", 0.1651, 0.8349, 0.0937], ["Ge", "9d", 0.5, 0, 0.5], ["As", "3b", 0, 0, 0.5], ["Te", "3a", 0, 0, 0], ["Te", "9e", 0.5, 0, 0]], "relaxed_in": "r²SCAN+rVV10", "starting_structure": "a calculated one from the Alexandria database"}, "ground_state": {"method": "r²SCAN+rVV10", "program": "dft", "energy_above_hull_meV_per_atom": 0, "magnetic_order": "none"}, "notes_on_the_results": {"notes": ["By Löwdin's projections, As's p orbital along the axis of Vzz holds 1.38 electrons, and the two across it 1.36 each on average. These counts move charge from anions to cations, so they compare only between sites with like neighbours, and to about 0.03 electron. In our tests an imbalance of under 0.2 electron followed the gradient poorly.", "At Y1, Y2, Ge, Te1 and Te2, a coarser mesh of k-points may change the gradient by up to a quarter, or by 0.04 × 10²¹ V/m² where it is small.", "Where the asymmetry is near 1, Vzz's sign and axis say little."]}, "run_times": {"this_property": ["r²SCAN+rVV10 single point with electric field gradients, 2 runs (16 atoms): 16 s (6×6×6 k-mesh) and 18 s (432 k-points) on 16 vCPUs (AMD EPYC).", "r²SCAN+rVV10 single point (16 atoms, 8×8×8 k-mesh): 34 s on 16 vCPUs (AMD EPYC).", "Together these used 18 vCPU-minutes."]}}